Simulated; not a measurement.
{"formula": "CoVTe2", "space_group": "Cmce", "property": "band gap", "method": {"name": "HSE06, without phonons or spin–orbit coupling", "program": "The DFT code, with its own PAW data", "known_error": "In our tests on 44 magnetic insulators of 3d metals, HSE06 missed the measured gap, mostly an edge of absorption, by 0.7 eV on average, and was usually too wide."}, "notes": ["Spin–orbit coupling, which is left out, may narrow or close this gap.", "In our tests on 257 tellurides, it took 0.2 eV off the gap in the median, and up to 0.6.", "HSE06 can open a false gap in a magnetic chalcogenide, pnictide or intermetallic compound of V, Cr, Fe, Co or Ni that is really a metal, or make a real gap far too wide: in one of our tests three times the measured one.", "HSE06 with spin–orbit coupling isn't set up here for magnets.", "The remaining notes are on the crystal's structure and ground state.", "r²SCAN+rVV10 can give a metal moments that are too large, or that the real one lacks, and can choose the wrong order.", "r²SCAN puts the magnetic metals Cr, Fe and Co too low in energy beside many of their compounds, so this crystal's energy above the hull may be too high."], "values": {"band_gap_eV": 0.34, "gap_type": null, "least_direct_gap_eV": null, "band_gap_with_spin_orbit_eV": null}, "structure": {"cell": {"a": 7.808, "b": 14.573, "c": 6.272}, "sites": [["Co", "8f", 0, 0.0568, 0.1395], ["V", "8d", 0.2926, 0, 0], ["Te", "8e", 0.25, 0.1556, 0.25], ["Te", "8f", 0, 0.1068, 0.7388]], "relaxed_in": "r²SCAN+rVV10", "starting_structure": "a guess, made by putting other elements into another crystal's structure, and relaxing or resizing it with learned potentials"}, "ground_state": {"method": "r²SCAN+rVV10", "program": "dft", "energy_above_hull_meV_per_atom": 115, "band_gap_eV": 0.0, "band_gap_with_spin_orbit_eV": 0.0, "magnetic_order": "antiferromagnetic", "kind_of_order_is_decided_in_this_method": false}, "notes_on_the_results": {"notes": ["The band edges were sought over the whole zone, but the least direct gap wasn't.", "HSE06's state is the lowest that the DFT code found in a search among other orbitals, spin states and valences, in the ground state's cell and magnetic order.", "It lies 28 meV per atom below the state that HSE06 reaches without a search, which has no gap.", "Its electrons have less symmetry than the structure, which wasn't relaxed in that state.", "A distortion would probably widen the gap.", "The search can miss a lower state, and doesn't try orders of the charges or orbitals that need a larger cell.", "The gap is from a k-mesh of 8 points, and changes by under 1% on one of 36.", "The remaining notes are on the crystal's structure and ground state.", "Another structure of this formula, one built by analogy with a form of CoTaTe₂, in space group P2_1/c, lies 14 meV per atom below the crystal."]}, "run_times": {"this_property": ["HSE06 single point (32 atoms, 8 k-points, spin-polarised): 2.4 min on 16 vCPUs (Intel Xeon).", "HSE06 search for a lower state of the electrons (32 atoms, 8 k-points, spin-polarised): 49 min on 16 vCPUs (Intel Xeon).", "HSE06 single point with a search for the band edges (32 atoms, 8 k-points, spin-polarised): 5.1 min on 16 vCPUs (Intel Xeon).", "HSE06 single point with a search for the band edges, on a denser k-mesh (32 atoms, 36 k-points, spin-polarised): 21 min on 16 vCPUs (Intel Xeon).", "Together these used 21 vCPU-hours."]}}